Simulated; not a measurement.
{"formula": "Sn2MoF8", "space_group": "P-1", "property": "phonon spectrum", "method": {"name": "harmonic phonons by finite displacements in r²SCAN+U+rVV10", "program": "The DFT code for the forces and phonopy 4.13 for the interpolation, with our own scripts for the force constants and sums", "known_error": "In our tests of r²SCAN on magnetic insulators, mostly with a U, the highest optical frequency at Γ, without any longitudinal shift, was typically 1% from the measured one and at worst 35% (17 crystals), and the entropy, which lacks the spins' part, up to 22% too low (4)."}, "notes": ["The force constants are from frozen waves at 8 distinct wavevectors, on a superlattice that is at least 10 Å across.", "The LO–TO splitting is from Born charges and ε∞ found by perturbation theory with PBEsol+U, on the crystal as relaxed in PBEsol+U, with a U of 4.38 eV on Mo, so the longitudinal modes and the highest frequency are less sure than the rest.", "The optical frequencies at Γ are without the shift of the longitudinal modes.", "The sums over the modes are given whether or not the crystal survives to each temperature, and leave out anharmonicity, thermal expansion and the spins' part.", "An instability between the calculated wavevectors could be missed, as could a weak one to a uniform strain.", "The Debye temperature is that of a Debye spectrum with the same mean frequency, and can lie far from the usual one, which rests on the sound waves.", "Wavevectors q are in the reciprocal axes of the conventional cell.", "The values leave out spin–orbit coupling.", "The remaining notes are on the crystal's structure and ground state.", "r²SCAN+U+rVV10 can choose the wrong magnetic order, or give one to a crystal that really has none.", "With a U, an order of the d orbitals can distort a crystal far more than it really does."], "caution": "Some of these results are doubtful; see the notes after them.", "structure": {"cell": {"a": 5.09, "b": 5.304, "c": 6.807, "alpha": 74.56, "beta": 70.3, "gamma": 87.02}, "sites": [["Sn", "2i", 0.3154, 0.3974, 0.3339], ["Mo", "1a", 0, 0, 0], ["F", "2i", 0.1085, 0.7044, 0.5095], ["F", "2i", 0.1707, 0.6501, 0.0801], ["F", "2i", 0.2403, 0.1407, 0.1182], ["F", "2i", 0.2859, 0.0992, 0.7183]], "relaxed_in": "r²SCAN+U+rVV10 (U = 2.7 eV on Mo)", "starting_structure": "a calculated one from the Alexandria database"}, "values": {"has_imaginary_modes": false, "highest_frequency_cm-1": 642, "optical_frequencies_at_gamma_cm-1": [72, 78, 81, 91, 95, 106, 108, 135, 140, 154, 161, 165, 185, 196, 199, 215, 241, 247, 254, 268, 273, 289, 386, 403, 468, 475, 489, 519, 537, 611], "highest_longitudinal_frequency_at_gamma_cm-1": 642, "frequencies_at_zone_boundary_cm-1": {"q = (1/2, 1/2, 1/2)": [16, 43, 73, 74, 85, 86, 89, 94, 104, 126, 143, 148, 152, 154, 176, 176, 185, 206, 221, 240, 249, 252, 264, 267, 300, 410, 412, 477, 479, 517, 524, 549, 605], "q = (0, 1/2, 1/2)": [17, 54, 63, 70, 73, 76, 84, 102, 110, 123, 141, 148, 149, 164, 178, 183, 195, 212, 225, 239, 252, 259, 271, 273, 283, 382, 400, 476, 484, 519, 519, 570, 606], "q = (0, 1/2, 0)": [34, 53, 66, 67, 75, 85, 88, 95, 117, 126, 138, 141, 152, 164, 185, 192, 200, 210, 218, 222, 249, 254, 270, 280, 292, 384, 400, 476, 489, 514, 524, 583, 606], "q = (1/2, 0, 0)": [34, 48, 54, 69, 70, 79, 89, 99, 104, 121, 132, 135, 150, 152, 166, 191, 193, 201, 222, 237, 245, 261, 269, 276, 295, 396, 413, 467, 476, 495, 519, 612, 617], "q = (0, 0, 1/2)": [37, 42, 52, 62, 73, 81, 82, 88, 105, 116, 131, 137, 147, 174, 182, 184, 201, 211, 231, 241, 259, 265, 271, 275, 280, 403, 403, 467, 477, 510, 515, 609, 621], "q = (1/2, 1/2, 0)": [44, 56, 64, 67, 78, 80, 91, 93, 105, 116, 139, 148, 158, 167, 175, 188, 204, 206, 225, 228, 234, 261, 274, 275, 286, 403, 411, 477, 493, 513, 521, 555, 606], "q = (1/2, 0, 1/2)": [45, 45, 50, 67, 76, 83, 87, 91, 97, 121, 136, 140, 148, 169, 172, 182, 202, 214, 223, 233, 255, 256, 257, 274, 290, 403, 412, 467, 475, 537, 546, 554, 609]}, "dispersion_cm-1": {"(ζ, 0, 0)": {"ζ = 0": [0, 0, 0, 72, 81, 82, 91, 100, 106, 109, 135, 141, 154, 161, 165, 189, 196, 203, 224, 241, 247, 254, 271, 273, 290, 403, 408, 468, 475, 489, 530, 611, 612], "ζ = 1/4*": [20, 29, 39, 69, 78, 85, 89, 96, 105, 116, 132, 138, 152, 157, 164, 189, 197, 201, 224, 238, 246, 258, 271, 273, 293, 402, 409, 465, 477, 492, 525, 612, 614], "ζ = 1/2": [34, 48, 54, 69, 70, 79, 89, 99, 104, 121, 132, 135, 150, 152, 166, 191, 193, 201, 222, 237, 245, 261, 269, 276, 295, 396, 413, 467, 476, 495, 519, 612, 617]}, "(0, ζ, 0)": {"ζ = 0": [0, 0, 0, 72, 79, 81, 91, 102, 106, 126, 135, 140, 154, 161, 167, 196, 198, 201, 230, 241, 247, 254, 273, 283, 289, 386, 403, 475, 489, 516, 533, 595, 611], "ζ = 1/4*": [16, 35, 51, 72, 73, 78, 98, 101, 111, 120, 138, 143, 153, 162, 177, 190, 196, 206, 230, 231, 248, 255, 271, 277, 293, 385, 401, 474, 491, 514, 530, 589, 609], "ζ = 1/2": [34, 53, 66, 67, 75, 85, 88, 95, 117, 126, 138, 141, 152, 164, 185, 192, 200, 210, 218, 222, 249, 254, 270, 280, 292, 384, 400, 476, 489, 514, 524, 583, 606]}, "(0, 0, ζ)": {"ζ = 0": [0, 0, 0, 72, 81, 91, 94, 98, 106, 135, 140, 143, 154, 161, 172, 192, 196, 200, 234, 247, 254, 260, 273, 274, 293, 401, 403, 473, 475, 489, 522, 611, 640], "ζ = 1/4*": [18, 27, 41, 68, 76, 78, 90, 99, 105, 127, 131, 145, 150, 167, 174, 190, 197, 207, 232, 244, 256, 262, 273, 274, 286, 402, 403, 470, 476, 494, 521, 610, 632], "ζ = 1/2": [37, 42, 52, 62, 73, 81, 82, 88, 105, 116, 131, 137, 147, 174, 182, 184, 201, 211, 231, 241, 259, 265, 271, 275, 280, 403, 403, 467, 477, 510, 515, 609, 621]}}, "density_of_states": {"bin_width_cm-1": 40, "percent_of_modes": [4, 12, 13, 11, 11, 9, 12, 3, 0, 2, 4, 4, 5, 3, 2, 4]}, "mean_frequency_cm-1": 240, "mean_frequency_by_element_cm-1": {"Sn": 113, "Mo": 255, "F": 270}, "debye_temperature_of_the_mean_frequency_K": 460, "widest_gap_cm-1": 82, "branch_groups": [{"branches": 25, "range_cm-1": [0, 300], "kinetic_energy_percent": {"F": 69, "Sn": 23}}, {"branches": 2, "range_cm-1": [382, 418], "kinetic_energy_percent": {"F": 88, "Sn": 11}}, {"branches": 6, "range_cm-1": [462, 642], "kinetic_energy_percent": {"F": 85, "Mo": 15}}], "zero_point_energy_meV_per_atom": 44.6, "vibrational_free_energy_meV_per_atom": {"50 K": 44, "100 K": 40, "200 K": 23, "298 K": -3, "600 K": -124, "1000 K": -343}, "vibrational_entropy_J_per_K_mol_atoms": {"50 K": 4.0, "100 K": 10.6, "200 K": 21.7, "298 K": 29.8, "600 K": 45.9, "1000 K": 58.4}, "isochoric_heat_capacity_J_per_K_mol_atoms": {"50 K": 6.5, "100 K": 12.7, "200 K": 19.0, "298 K": 21.7, "600 K": 24.0, "1000 K": 24.6}, "isochoric_specific_heat_at_298_K_J_per_g_K": 0.491, "mean_on_site_force_constant_N_per_m": {"Sn": 142, "Mo": 572, "F": 111}, "rms_displacement_along_one_axis_at_298_K_Å": null, "rms_displacement_along_one_axis_at_0_K_Å": null, "rms_displacement_by_axis_at_298_K_Å": null}, "ground_state": {"method": "r²SCAN+U+rVV10", "program": "dft", "energy_above_hull_meV_per_atom": 75, "magnetic_order": "ferromagnetic", "kind_of_order_is_decided_in_this_method": false}, "notes_on_the_results": {"notes": ["No mode is imaginary at the wavevectors that were calculated. Between them the interpolation dips to 6i cm⁻¹ in a few modes, which is probably its own error.", "The zone's boundary is listed only where a wave doubles the cell. The softest mode there has 59% of its kinetic energy on Sn, 28% on F and 14% on Mo. F moves furthest.", "The displacements are unsettled and may be far off, and the sums at 50 to 200 K are less sure than the rest, since they rest on the longest waves, which the interpolation makes too soft.", "The forces are those of its calculated ferromagnetic order at 0 K.", "Its d or f orbitals are ordered, and how its modes split depends on which of their states the search found.", "The dispersion's lines are in the reciprocal axes of the conventional cell, and run from Γ up to the wave that doubles the primitive cell. A point with * is interpolated, which is least sure for the lowest branches, and can make a real mode imaginary. At ζ = 0 the longitudinal modes have their shift for that direction. Here the interpolation may well make the lowest modes too soft.", "The remaining notes are on the crystal's structure and ground state.", "The crystal's relaxation began in space group C2/m with 11 atoms in the primitive cell, and didn't keep that symmetry.", "Started from a learned potential's guess instead, DFT relaxes the crystal into another form, with space group P-1 and 14.43 Å³ per atom, which is 14 meV per atom lower, and which the energy above the hull doesn't count.", "The magnetic order is undecided, since the lowest states are too close to rank with confidence.", "The gap depends on the order: in r²SCAN+U+rVV10 and on the same k-points, another state, with opposed spins and no net moment, has a gap that is 0.16 eV wider.", "The gap in r²SCAN+U+rVV10 may be too narrow, but a U on Mo or W can also open a gap in a crystal that is really a metal."]}, "run_times": {"this_property": ["r²SCAN+U+rVV10 single point, 163 runs (spin-polarised): from 15 s (11 atoms, 144 k-points) to 1.9 min (22 atoms, 72 k-points) on 16 vCPUs (Intel Xeon), summing to 2.1 h.", "PBEsol+U single point, 4 runs (11 atoms, spin-polarised): from 10 s to 19 s (both of those: 72 k-points) on 4 vCPUs (Intel Xeon), summing to 50 s.", "PBEsol+U search for the lowest filling of the orbitals, 2 runs (11 atoms, 18 k-points, spin-polarised, light settings): 10 to 72 s each on 4 vCPUs (Intel Xeon).", "PBEsol+U relaxation, 3 runs (11 atoms, spin-polarised): from 7 s (60 k-points, 2 steps) to 35 s (72 k-points, 15 steps) on 16 vCPUs (Intel Xeon), summing to 57 s.", "PBEsol+U single point with band energies, 3 runs (11 atoms, 210 k-points, spin-polarised): from 9 s (bands at 15 k-points) to 17 s (bands at 181 k-points) on 16 vCPUs (Intel Xeon), summing to 36 s.", "PBEsol+U DFPT permittivity and Born charges with their ground state (11 atoms, 96 k-points, further k-points of its own for the field's response, spin-polarised): 46 s on 16 vCPUs (Intel Xeon).", "phonopy, phonon spectrum and thermal properties from given force constants (11 atoms): 17 s on 4 vCPUs (Intel Xeon).", "phonopy, phonon density of states from given force constants (11 atoms): 7 s on 4 vCPUs (Intel Xeon).", "phonopy, phonon dispersion from given force constants (11 atoms): 2 s on 4 vCPUs (Intel Xeon).", "Together these used 35 vCPU-hours."]}}